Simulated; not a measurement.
{"fragment": "Al(CH3)Cl", "formula": "AlCH3Cl", "face": "W(110)", "about": "Part of a network of reactions for the thermal atomic layer deposition of W on itself. The slab was cut from the crystal at rev-vdW-DF2's lattice (a = 3.172 Å), and is 6.7 Å thick, with its lowest 50% of atoms held. In rev-vdW-DF2's tests of this slab with Cl, CO and an adatom, a finer k-mesh than the energies' moved an energy of adsorption by up to 0.04 eV (2.1%), a wider cell (where the site was the same) by 0.010 eV (0.5%), and more held layers by 0.02 eV (0.8%), where the percentages are of those energies' mean size.", "method": "Plane-wave PAW DFT. rev-vdW-DF2 made the structures and vibrations, from starts that learned potentials proposed, and r²SCAN+rVV10, optB88-vdW and RPBE are single points on those structures. optB88-vdW is close kin to rev-vdW-DF2, so their agreement shows little, and RPBE has no dispersion, so it binds large fragments too weakly. A star marks what is adsorbed. Each fragment is alone in its cell on a clean face, where a film that grows is crowded and rough. Energies are electronic, with no zero-point energy unless they say so. The slab is W64, with its lowest 32 atoms held, in a cell of 1.14 nm² by 25 Å, with a dipole correction. Its k-mesh is 3×3 for structures and 3×3 for energies, which are extrapolated from a Gaussian smearing of 0.2 eV. Each energy had a search for lower electronic states. rev-vdW-DF2's also tested for a magnet, and the other methods have spin only where it found one. Free molecules and solids were relaxed in rev-vdW-DF2 too, in cells and meshes of their own, and each method has one cutoff for them and the slab. Atoms count as bonded within 1.22 times the sum of their covalent radii plus 0.1 Å, and hollows of different stacking aren't told apart. Wavenumbers are with the slab held still, so by the reduced mass the stretch of a bond to one of its atoms is too low, by up to about half where that atom is much the lighter.", "search": "The learned potential PET-MAD relaxed 112 starts, which were made by docking it at random sites. It then tried 64 changes to the lowest. Another learned potential relaxed 144 more starts. DFT relaxed 4 of the proposed structures.", "known_errors": ["Against 9 binding energies of H, O and small molecules on Ru, Rh and Ir, derived from measurements, the mean absolute error was 0.33 eV (29% of the mean size) in rev-vdW-DF2, 0.49 (43%) in r²SCAN+rVV10, 0.33 (29%) in optB88-vdW and 0.29 (25%) in RPBE. In rev-vdW-DF2, all of them were too strong. RPBE's error is mostly that of NH₃ and two alkanes, which it binds too weakly or not at all. In rev-vdW-DF2, 7 differences between them of over 0.2 eV (0.61 on average) were 25% off, and 100% had the right sign. So rev-vdW-DF2 missed our pass mark (0.2 eV and 25%, with differences under 50% off and 85% right in sign). Trends between faces are barely tested. No measured case had a halogen, a precursor or a large ligand, or was on Mo or a compound.", "In all 26 whole reactions that were checked against tabulated enthalpies (of metal halides, carbonyls and RuO₄), all four methods put the way from the gaseous precursor to the film too far uphill, by a mean 1.6 to 1.9 eV a molecule (47% to 57% of the mean size). Their spread doesn't show this error, and how it's shared among the steps is unknown.", "A random 75 early fragments were searched again, about three times as hard and from another seed. In rev-vdW-DF2 that found a state over 0.1 eV lower (3% of a mean formation energy) in 6 of them, by at most 0.8 eV. The larger ones among them had had about 50 to 65 starts on PET-MAD, where later ones have 112."], "first_starts_that_became_something_else_on_PET-MAD": {"Al(CH3)* + Cl*": 79, "AlCl* + CH3*": 5, "Al* + CH3* + Cl*": 1}, "formation_energy_eV": {"reaction": "Al(solid) + CH4(g) + HCl(g) → Al(CH3)Cl* + H2(g)", "rev-vdW-DF2": -2.43, "r²SCAN+rVV10": -2.67, "optB88-vdW": -2.51, "RPBE": -1.6, "range": "1.07 eV, 46% of their mean size (0.24 eV without RPBE)", "signs": "agree"}, "in_rev-vdW-DF2": {"bonded": "Al to 3 W; Cl to 3 W", "bonds_to_the_slab_Å": {"Al1–W(s)": [2.61, 2.73, 2.92], "Cl6–W(s)": [2.55, 2.55, 2.67]}, "own_bonds_Å": {"Al1–C2": 1.96, "C2–H3": 1.1, "C2–H4": 1.1, "C2–H5": 1.1}, "bader_charge_e": 0.04, "bader_charges_e": {"Al1": 1.36, "C2": -0.73, "H3": 0.01, "H4": 0.01, "H5": 0.01, "Cl6": -0.63}, "work_function_eV": {"clean": 5.02, "with_it": 4.69}, "d_band_centre_of_the_bonded_atoms_when_clean_eV": 0.0, "largest_move_of_a_slab_atom_Å": 0.08, "wavenumbers_cm-1": "59 68 72 99 113 128 153 221 237 630 634 643 1164 1393 1395 2937 3018 3022", "poses_and_their_eV_above_it_on_the_structures_mesh": [["Al to 3 W; Cl to 3 W", 0.0], ["Al to 4 W; C to 1 W", 0.48]], "structure_Å": "Al1 0.00 0.00 2.16; C2 0.18 -0.02 4.11; H3 0.56 0.94 4.48; H4 -0.81 -0.20 4.57; H5 0.86 -0.82 4.44; Cl6 2.94 0.41 1.98; W(s) -0.28 -1.42 -0.02; W(s) -1.17 1.25 0.04; W(s) 1.53 1.29 0.04; W(s) 2.48 -1.39 0.06; W(s) 4.35 1.22 0.03"}, "doubts": ["Some of these results are doubtful; see the notes after them."], "notes_on_the_results": {"doubts": ["It is 0.48 eV higher in rev-vdW-DF2 in the lowest pose found with no bond past the usual limit.", "In DFT 1 of its 4 starts didn't stay whole, and the lowest of those became Al(CH3)* + Cl*, so this minimum may be a high and short-lived one, whose energy is no guide to how strongly the face binds it."]}, "run_times": ["a search for a fragment's poses with the learned potential PET-MAD (70 atoms): 335 s on 16 vCPUs (AMD EPYC).", "relaxations with a learned potential, and not DFT (70 atoms): 22 s on one shared H100.", "rev-vdW-DF2 relaxation of a slab, 5 runs (64 to 70 atoms): 78 to 565 s each on 16 vCPUs (AMD EPYC, Intel Xeon).", "rev-vdW-DF2 single point on a slab, with a search for lower electronic states, 3 runs (64 to 70 atoms): 122 to 322 s each on 16 vCPUs (AMD EPYC, Intel Xeon).", "r²SCAN+rVV10 single point on a slab, with a search for lower electronic states, 2 runs (64 to 70 atoms): 151 to 378 s each on 16 vCPUs (AMD EPYC, Intel Xeon).", "optB88-vdW single point on a slab, with a search for lower electronic states, 2 runs (64 to 70 atoms): 45 to 62 s each on 16 vCPUs (AMD EPYC).", "RPBE single point on a slab, with a search for lower electronic states, 2 runs (64 to 70 atoms): 29 to 37 s each on 16 vCPUs (AMD EPYC).", "rev-vdW-DF2 force constants of an adsorbate by finite differences in the DFT code (70 atoms): 1,102 s on 16 vCPUs (AMD EPYC)."]}